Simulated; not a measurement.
{"formula": "Ge0.875Pd0.125S", "space_group": "Pnma", "property": "random alloy", "of": {"alloy": "Ge1-xPdxS", "x": 0.125}, "method": {"name": "r²SCAN+rVV10 on a special quasirandom cell of 64 atoms, at 0 K and without the entropy of mixing; the gap is HSE06's without spin–orbit coupling, from that cell's highest filled level to its lowest empty one", "program": "The DFT code, and icet 4.0 for the arrangement", "known_error": "In our tests on nine compounds of Pd, Pt or Ir without moments, none an oxide, fluoride or chloride, HSE06 missed the measured gap by 0.3 eV on average, either way."}, "notes": ["The gap is that of one small arrangement, whose outermost levels may lie on a few atoms, so it can differ in a larger cell.", "The cell holds only 4 Pd atoms, so it is a rough stand-in for a random alloy.", "The distances are means over each shared site's 3 nearest atoms in the structure that is given, and leave out any bond that the cell has formed since."], "caution": "Some of these results are doubtful; see the notes after them.", "values": {"band_gap_eV": 0.58, "mixing_energy_meV_per_atom": 37.1, "interaction_parameter_eV_per_shared_site": 0.679, "formation_energy_eV_per_atom": -0.24, "net_spin_moment_μB_per_atom": 0.0, "density_g_per_cm3": 4.37, "volume_Å3_per_atom": 20.69, "volume_above_vegards_law_percent": 1.6, "mean_lengths_of_the_given_structures_bonds_Å": {"Ge–S": 2.43, "Pd–S": 2.45}}, "structure": {"cell": {"a": 10.445, "b": 3.61, "c": 4.39}, "sites": [[{"Ge": 0.875, "Pd": 0.125}, "4c", 0.1253, 0.25, 0.1408], ["S", "4c", 0.3477, 0.25, 0.9954]], "relaxed_in": "r²SCAN+rVV10", "starting_structure": "one between the relaxed GeS and PdS, both begun in the structure of GeS, which is a measured one from the Crystallography Open Database"}, "ground_state": {"method": "r²SCAN+rVV10", "program": "dft", "energy_above_hull_meV_per_atom": 118}, "notes_on_the_results": {"notes": ["The cell didn't keep the structure that is given, since its atoms moved up to 1.1 Å from their sites, so its values are those of a distorted form.", "PdS relaxes far from this structure, into space group Fm-3m, and the mixing energy and Vegard's law are taken from that form.", "Among measured and predicted phases the hull is of GeS2 (I-42d), PdGeS (Pca2_1) and Ge, and lies 81 meV per atom below those end members.", "Neither end member was found to have moments, and the cell was started with parallel spins on Pd. Another cell, which was started without spin, gave a mixing energy of 37.1 meV per atom, at x = 0.125. No other start was tried, so a lower state may exist.", "The cell ended with next to no moment.", "The structure is the supercell's average, in GeS's symmetry, and the atoms lie up to 1.06 Å from its sites. A learned potential took the relaxation's first steps, and DFT finished it.", "The formation energy is relative to diamond Ge, fcc Pd (ferromagnetic in r²SCAN+rVV10, unlike the real metal; the moments lower that metal by about 10 meV per Pd atom) and orthorhombic S₈."]}, "run_times": {"this_property": ["r²SCAN+rVV10 single point (8 atoms, 60 k-points, spin-polarised): 9 s on 4 vCPUs (Intel Xeon 6975P-C).", "r²SCAN+rVV10 relaxation, 2 runs (8 atoms): 16 s (60 k-points, 9 steps) and 24 s (240 k-points, 7 steps) on 4 vCPUs (Intel Xeon 6975P-C).", "r²SCAN+rVV10 single point with band energies, 2 runs (8 atoms, 60 k-points): 5 s (bands at 14 k-points) and 10 s (bands at 100 k-points) on 4 vCPUs (Intel Xeon 6975P-C).", "The learned potential PET-MAD, first guess at the structure, which DFT may not use (8 atoms): 18 s on 4 vCPUs (AMD EPYC).", "r²SCAN+rVV10 single point, 14 runs: from 7 s (8 atoms, 270 k-points, light settings) to 19 s (8 atoms, 270 k-points, spin-polarised, light settings) on 4 vCPUs (AMD EPYC), summing to 3.1 min.", "r²SCAN+rVV10 single point, 7 runs: from 7 s (8 atoms, 270 k-points, spin-polarised, light settings) to 4.3 min (64 atoms, 96 k-points) on 16 vCPUs (AMD EPYC), summing to 9.1 min.", "r²SCAN+rVV10 relaxation, 9 runs: from 10 s (8 atoms, 294 k-points, 5 steps) to 8.4 min (64 atoms, 36 k-points, spin-polarised, 7 steps) on 16 vCPUs (AMD EPYC), summing to 19 min.", "r²SCAN+rVV10 relaxation (8 atoms, 120 k-points, 4 steps): 13 s on 4 vCPUs (AMD EPYC).", "r²SCAN+rVV10 single point with band energies (2 atoms, 11×11×11 k-mesh, bands at 1,028 k-points): 11 s on 4 vCPUs (AMD EPYC).", "r²SCAN+rVV10 single point with band energies, 2 runs (64 atoms, 18 k-points): 2.5 min (bands at 52 k-points) and 3.8 min (bands at 93 k-points) on 16 vCPUs (AMD EPYC).", "The learned potential PET-OMat, relaxations of the shaken end members, with the choice of their supercell (64 atoms): 41 s on 4 vCPUs (AMD EPYC).", "icet and the learned potential PET-OMat, search for a special quasirandom structure, and its relaxation to start DFT from (64 atoms): 76 s on 4 vCPUs (AMD EPYC).", "r²SCAN+rVV10 relaxation, unconverged, 3 runs (64 atoms, 36 k-points): from 5.3 min (7 steps) to 10 min (spin-polarised, 6 steps) on 16 vCPUs (AMD EPYC), summing to 25 min.", "HSE06 single point with band energies, 2 runs (64 atoms, 8 k-points): 4.5 min (bands at 3 k-points) and 6.7 min (bands at 7 k-points) on 32 vCPUs (AMD EPYC).", "HSE06 single point (64 atoms, 8 k-points): 2.1 min on 32 vCPUs (AMD EPYC).", "Together these used 23 vCPU-hours.", "Its runs, timed or not, include those on its pure end members."]}}